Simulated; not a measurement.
{"guest": "As", "face": "C54-TiSi₂(111)", "about": "As in place of Ti, from the face inwards. That bears on whether it gathers at the face of a growing film of TiSi2, or is buried in it. The face was cut from the crystal with a = 4.81, b = 8.27, c = 8.54 Å, with Si outermost.", "method": "Plane-wave PAW DFT in VASP 6.6.1, with its usual datasets at 450 eV. rev-vdW-DF2 made the structures, from the proposals of the learned potential PET-MAD. RPBE, BEEF-vdW and r²SCAN+rVV10 are single points on those, with all lengths scaled to each one's own lattice. The face is an ideal one, in a small cell with no other defect, and energies are electronic unless they say otherwise. The slab is Ti18Si36, 10.6 Å thick with its lowest 15 atoms held, in a cell of 0.68 nm² by 24.4 Å. Its k-mesh is 3×2 shifted for structures and 5×4 shifted for energies, which are extrapolated from a Gaussian smearing of 0.2 eV, and have a dipole correction. The slab's runs have no spin, and each state was tested for a magnet from one start in rev-vdW-DF2. As the clean slab relaxed, an atom moved by 1.07 Å from the ideal cut. Against rev-vdW-DF2's, lengths are +0.7% in RPBE, -0.1% in BEEF-vdW, -0.4% in r²SCAN+rVV10. The guest is counted from AsH3 less 3/2 H2, in the gas, and the atom that it replaces from solid Ti, which needn't be in equilibrium with this compound.", "search": "One Ti atom was replaced in each of 3 of its planes. At each site, PET-MAD relaxed 32 starts up to 1.5 Å off the site, and DFT the lowest one or two that stayed within 2.4 Å of it and left the other atoms on theirs. Any structure in which whole planes of the film had slid was set aside, even if lower, since these values are for the unfaulted film. The guest may be lower between the atoms, on top of the face, or where a neighbour has filled the site, none of which is sought here, and nor is any barrier.", "known_errors": ["Our check against measurements, mostly quoted ones, had only lone atoms in pure metals, with no halogen and only two on a lattice site. It added the interstitials' zero-point energies. For the deepest H's energy against the enthalpy of solution in the bulk, in 14 cases (H), rev-vdW-DF2 was off by a mean 0.11 eV (24% of their mean size), and by 21% in the changes between them, which met our mark. The first figure is 42% in RPBE, 52% in BEEF-vdW and 23% in r²SCAN+rVV10. For the face's state against the deepest, beside the enthalpy of segregation, in 15 cases (C, S, Si and H), rev-vdW-DF2 was off by a mean 0.29 eV (23% of their mean size), and by 56% in the changes between them, which missed our mark. The first figure is 25% in RPBE, 25% in BEEF-vdW and 30% in r²SCAN+rVV10. Those on a lattice site were off by 0.70 eV (50%) and 0.75 eV (79%), against measurements that we had marked beforehand as weak.", "In random samples, the differences between a case's states and tops moved by a mean 0.01 eV (1% of their mean size) and at most 0.10 eV, in 174 cases, with two more k-points each way in rev-vdW-DF2. Lone atoms' formation energies then moved by a mean 0.01 eV (1% of their mean size) and at most 0.14 eV, in 171 cases. The Bader charges' grid wasn't tested.", "Our DFT code, a second code with its own datasets, differed on the energies between states and tops by a mean 0.02 eV (1% of their mean size) and at most 0.14 eV, in 122 cases, and in r²SCAN+rVV10 by a mean 0.02 eV (1% of their mean size) and at most 0.15 eV, in 122 cases. It didn't repeat the formation energies.", "On lattice sites, a larger slab moved those differences in rev-vdW-DF2 by a mean 0.11 eV (13% of their mean size) and at most 0.53 eV, in 18 cases, and the formation energies by a mean 0.09 eV (5% of their mean size) and at most 0.59 eV, in 20 cases.", "Between the atoms, a larger slab moved those differences in rev-vdW-DF2 by a mean 0.08 eV (4% of their mean size) and at most 0.37 eV, in 9 cases, and the formation energies by a mean 0.05 eV (4% of their mean size) and at most 0.20 eV, in 9 cases.", "With three times the starts, on the same potential, 1 of 119 states and 1 of 15 tops were new or over 0.05 eV lower."], "sites": [{"site_under_the_outermost_atoms_Å": 1.0, "the_guest_lies": "beside or over the vacancy, rather than in it", "formation_energy_eV": {"rev-vdW-DF2": 1.2, "RPBE": 1.53, "BEEF-vdW": 1.29, "r²SCAN+rVV10": 1.47, "range": "0.33 eV, 24% of their mean size", "signs": "agree"}, "energy_over_that_at_4.7_Å_eV": {"rev-vdW-DF2": -2.21, "RPBE": -2.32, "BEEF-vdW": -2.41, "r²SCAN+rVV10": -2.62, "range": "0.41 eV, 17% of their mean size", "signs": "agree"}, "in_rev-vdW-DF2": {"move_off_the_site_Å": 1.92, "height_over_the_clean_face's_outermost_atoms_Å": 0.88, "nearest_neighbours_Å": {"Si": [2.4, 2.52, 2.53]}, "bader_charge_e": -0.46, "largest_move_of_a_film_atom_Å": 0.51, "it_and_its_neighbours_Å": "As 0.00 0.00 0.88; Si -1.36 -1.19 -0.70; Si 2.27 -0.65 0.02; Si -1.06 2.03 -0.19"}}, {"site_under_the_outermost_atoms_Å": 1.8, "the_guest_lies": "beside or over the vacancy, rather than in it", "formation_energy_eV": {"rev-vdW-DF2": 2.18, "RPBE": 2.54, "BEEF-vdW": 2.34, "r²SCAN+rVV10": 2.62, "range": "0.44 eV, 18% of their mean size", "signs": "agree"}, "energy_over_that_at_4.7_Å_eV": {"rev-vdW-DF2": -1.23, "RPBE": -1.31, "BEEF-vdW": -1.36, "r²SCAN+rVV10": -1.48, "range": "0.25 eV, 19% of their mean size", "signs": "agree"}, "in_rev-vdW-DF2": {"move_off_the_site_Å": 2.31, "height_over_the_clean_face's_outermost_atoms_Å": 0.46, "nearest_neighbours_Å": {"Si": [2.38, 2.61]}, "bader_charge_e": -0.44, "largest_move_of_a_film_atom_Å": 0.75, "it_and_its_neighbours_Å": "As 0.00 0.00 0.46; Si 1.59 1.76 0.24; Si 0.86 -2.08 -0.85"}}, {"site_under_the_outermost_atoms_Å": 4.7, "the_guest_lies": "in the site", "formation_energy_eV": {"rev-vdW-DF2": 3.41, "RPBE": 3.85, "BEEF-vdW": 3.7, "r²SCAN+rVV10": 4.09, "range": "0.68 eV, 18% of their mean size", "signs": "agree"}, "in_rev-vdW-DF2": {"move_off_the_site_Å": 0.46, "height_over_the_clean_face's_outermost_atoms_Å": -4.95, "nearest_neighbours_Å": {"Si": [2.37, 2.45, 2.88], "Ti": [2.86]}, "bader_charge_e": -0.52, "largest_move_of_a_film_atom_Å": 0.27, "it_and_its_neighbours_Å": "As 0.00 0.00 -4.95; Si -0.66 -0.69 -7.13; Si -1.32 -1.92 -4.19; Ti -2.78 0.29 -5.58; Si -0.39 -0.59 -2.17"}}], "doubts": ["Some of these results are doubtful; see the notes after them."], "notes_on_the_results": {"doubts": ["The state at 1.8 Å isn't the lowest that was found. A structure with the guest over 2.4 Å from the site lies 0.35 eV lower, in rev-vdW-DF2 on the structures' mesh, and such structures weren't sought for themselves."]}, "run_times": ["rev-vdW-DF2 single points on a crystal at several volumes in VASP, 2 runs (2 to 6 atoms): 539 to 784 s each on 16 vCPUs (AMD EPYC).", "RPBE single points on a crystal at several volumes in VASP, 2 runs (2 to 6 atoms): 63 to 281 s each on 16 vCPUs (AMD EPYC).", "BEEF-vdW single points on a crystal at several volumes in VASP, 2 runs (2 to 6 atoms): 542 to 917 s each on 16 vCPUs (AMD EPYC).", "r²SCAN+rVV10 single points on a crystal at several volumes in VASP, 2 runs (2 to 6 atoms): 160 to 1,004 s each on 16 vCPUs (AMD EPYC).", "a search with the learned potential PET-MAD, 4 runs (54 atoms): 59 to 81 s each on 16 vCPUs (AMD EPYC, Intel Xeon).", "rev-vdW-DF2 relaxation of a slab in VASP, with the learned potential PET-MAD choosing the steps, 10 runs (54 atoms): 280 to 751 s each on 16 vCPUs (AMD EPYC, Intel Xeon).", "rev-vdW-DF2 single point on a slab in VASP, with Bader's charges by critic2, 4 runs (54 atoms): 620 to 1,657 s each on 16 vCPUs (AMD EPYC).", "RPBE, BEEF-vdW and r²SCAN+rVV10 single points on a slab in VASP, 4 runs (54 atoms): 1,650 to 3,506 s each on 16 vCPUs (AMD EPYC, Intel Xeon).", "rev-vdW-DF2 test for spin in VASP, 4 runs (54 atoms): 541 to 1,102 s each on 16 vCPUs (AMD EPYC, Intel Xeon).", "rev-vdW-DF2 relaxation of a molecule, and its single points in four functionals, in VASP, 2 runs (2 to 4 atoms): 132 to 254 s each on 16 vCPUs (AMD EPYC)."]}